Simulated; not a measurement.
{"material": "amorphous Hf₀.₉Zr₀.₁O₁.₇₁N₀.₁₉ on Si", "family": "amorphous insulators on silicon, germanium and other cubic channels", "design": {"channel": "Si", "host": "Hf", "guest": "Zr", "share": 0.1, "nitrogen": 0.1}, "what": "one periodic stack of amorphous Hf₀.₉Zr₀.₁O₁.₇₁N₀.₁₉ and Si(001), with two interfaces", "formula": "Hf35Zr4N10O79Si88", "method": "A stack is periodic, with two abrupt interfaces on Si(001), and has no native oxide, interlayer, hydrogen or fixed charge. The insulator has just enough extra anions to take the electrons of the faces' cut bonds. The insulator was melted and quenched between the faces by the learned potential PET-MAD, with every mass set to 25 u, under restraints that keep the channel whole, its back bonds free of anions, the anions apart and the film unpolarised. Then r²SCAN relaxed it for up to about eight steps at one k-point, with the channel's inner planes held, and lined up the two sides by the potentials at their atoms. The insulator's edges are medians over 6 cells of the glass alone, which PET-MAD quenched and r²SCAN relaxed. They are from PBE0 with 1/ε∞ of exact exchange, in one snapshot of PET-MAD's zero-point and 300 K vibrations. The channel's edges are HSE06's at r²SCAN's lattice, with the valence edge raised as spin–orbit coupling raises r²SCAN's. The code is our DFT code, but for the channel's lattice and spin–orbit shift and the glass's ε∞, which are VASP's.", "check_against_measurements": {"summary": "This method failed its check, against internal photoemission from one group on 12 channels and photoemission from seven groups on silicon. Between channels, a change in the insulator's conduction edge over the channel's valence edge was 0.68 eV off (root mean square), where 0.5 was allowed and predicting no change gives 0.70. A change of insulator was 0.69 eV off for electrons, against 0.64, and 0.87 for holes, against 0.92. Without silica, both were about twice as far off as predicting no change. Against internal photoemission, the conduction edges of insulators other than silica lay 0.5 eV too low on silicon, on average, and 0.5 eV too high on germanium. Barriers for holes were 0.7 eV too high on average, and Al₂O₃'s and HfO₂'s on silicon 0.9 to 2.3 eV too high. Nine of the alloy channels weren't compared, SiGe among them. The channel's gap, which the barrier for electrons subtracts, is unchecked, as are the density, the permittivity and the bonds.", "properties": {}}, "caveats": ["The potential feels no long-range field, and it sets where the ions near the interface end up, and so the interface's dipole. Melting eight pairs again in r²SCAN moved their mean barriers by up to 0.7 eV, and the standard errors leave that out.", "A stack has a gap if r²SCAN gives it over 0.3 eV at its one k-point. The others are averaged in, and the mean is unsound if they are the majority.", "By our own rule, a cell is partly crystallised if its cations' strongest Bragg peak is over half a perfect crystal's. Glassy ones have 0.15 to 0.4 of it, and some lie between.", "The hybrid's gaps of these glasses can miss those of real films by about 2 eV either way. Silica's is 9.9 eV against a measured 8.9 (Afanas'ev and Stesmans, 2000)."], "against_photoemission": "This very pair wasn't compared. In the check's HfO₂ on Si, the insulator's conduction edge over the channel's valence edge is 0.65 eV below the median of 3 series of measurements (whose values span 0.1 eV), and the barrier for holes is 1.12 eV above the median of 6 series of measurements (whose values span 0.6 eV). In the check's Hf₀.₉Si₀.₁O₂ on Si, the insulator's conduction edge over the channel's valence edge is 0.25 eV below one group's measured value, and the barrier for holes is 0.63 eV above one group's measured value. Nitrogen moves the valence edge, and this design may miss by another amount.", "this_stack": {"electron_barrier_ev": 1.322, "hole_barrier_ev": 2.705, "r2scan_gap_at_one_k_point_ev": 1.222}, "mean_of_all_stacks": {"electron_barrier_ev": 1.39, "hole_barrier_ev": 2.634, "percent_with_a_gap": 90.0}, "partly_crystallised": false, "strongest_bragg_peak_of_the_cations": 0.252, "mean_atom_of_the_channel_faces": {"bonds_to_insulator_anions": 2.0, "bonds_to_insulator_cations": 0.0, "bonds_along_the_face": 0.0, "share_with_under_four_bonds": 0.0}, "largest_force_left_ev_angstrom": 0.064, "quench_ps": 13.8, "structure_from_learned_potential": {"lattice_angstrom": [[10.88, 0.0, 0.0], [0.0, 10.88, 0.0], [0.0, 0.0, 29.911]], "sites_fractional": [["Si", 0.9643, 0.9727, 0.4661], ["Si", 0.2786, 0.2679, 0.455], ["Si", 0.0157, 0.5114, 0.4529], ["Si", 0.217, 0.7191, 0.4512], ["Si", 0.5147, 0.0053, 0.4578], ["Si", 0.7133, 0.2164, 0.4602], ["Si", 0.4868, 0.473, 0.4611], ["Si", 0.7639, 0.7631, 0.4489], ["Si", 0.1312, 0.372, 0.4099], ["Si", 0.3772, 0.1187, 0.4112], ["Si", 0.1135, 0.877, 0.4135], ["Si", 0.3762, 0.6169, 0.4129], ["Si", 0.6202, 0.3647, 0.4115], ["Si", 0.8706, 0.1208, 0.4162], ["Si", 0.6236, 0.8771, 0.4075], ["Si", 0.8751, 0.6196, 0.4073], ["Si", 0.9978, 0.2454, 0.3671], ["Si", 0.2453, 0.9973, 0.3664], ["Si", 0.9985, 0.7507, 0.3637], ["Si", 0.2521, 0.4986, 0.3639], ["Si", 0.4969, 0.2459, 0.3639], ["Si", 0.7514, 0.0033, 0.3644], ["Si", 0.4975, 0.7463, 0.3653], ["Si", 0.7452, 0.4938, 0.3649], ["Si", 0.125, 0.125, 0.3183], ["Si", 0.375, 0.375, 0.3183], ["Si", 0.125, 0.625, 0.3183], ["Si", 0.375, 0.875, 0.3183], ["Si", 0.625, 0.125, 0.3183], ["Si", 0.875, 0.375, 0.3183], ["Si", 0.625, 0.625, 0.3183], ["Si", 0.875, 0.875, 0.3183], ["Si", 0.0, 0.0, 0.2728], ["Si", 0.25, 0.25, 0.2728], ["Si", 0.0, 0.5, 0.2728], ["Si", 0.25, 0.75, 0.2728], ["Si", 0.5, 0.0, 0.2728], ["Si", 0.75, 0.25, 0.2728], ["Si", 0.5, 0.5, 0.2728], ["Si", 0.75, 0.75, 0.2728], ["Si", 0.125, 0.375, 0.2273], ["Si", 0.375, 0.125, 0.2273], ["Si", 0.125, 0.875, 0.2273], ["Si", 0.375, 0.625, 0.2273], ["Si", 0.625, 0.375, 0.2273], ["Si", 0.875, 0.125, 0.2273], ["Si", 0.625, 0.875, 0.2273], ["Si", 0.875, 0.625, 0.2273], ["Si", 0.0, 0.25, 0.1819], ["Si", 0.25, 0.0, 0.1819], ["Si", 0.0, 0.75, 0.1819], ["Si", 0.25, 0.5, 0.1819], ["Si", 0.5, 0.25, 0.1819], ["Si", 0.75, 0.0, 0.1819], ["Si", 0.5, 0.75, 0.1819], ["Si", 0.75, 0.5, 0.1819], ["Si", 0.125, 0.125, 0.1364], ["Si", 0.375, 0.375, 0.1364], ["Si", 0.125, 0.625, 0.1364], ["Si", 0.375, 0.875, 0.1364], ["Si", 0.625, 0.125, 0.1364], ["Si", 0.875, 0.375, 0.1364], ["Si", 0.625, 0.625, 0.1364], ["Si", 0.875, 0.875, 0.1364], ["Si", 0.9988, 0.0001, 0.0931], ["Si", 0.2456, 0.2547, 0.0913], ["Si", 0.994, 0.5081, 0.0891], ["Si", 0.2461, 0.7523, 0.0906], ["Si", 0.4983, 0.002, 0.0885], ["Si", 0.7431, 0.2547, 0.0892], ["Si", 0.5032, 0.4943, 0.0906], ["Si", 0.7432, 0.7594, 0.0893], ["Si", 0.1225, 0.383, 0.0453], ["Si", 0.3663, 0.1272, 0.0455], ["Si", 0.1207, 0.8816, 0.0456], ["Si", 0.3709, 0.6194, 0.0491], ["Si", 0.6208, 0.3741, 0.0382], ["Si", 0.8673, 0.1177, 0.0492], ["Si", 0.6166, 0.8795, 0.0385], ["Si", 0.8689, 0.6388, 0.043], ["Si", 0.0056, 0.2344, 0.0094], ["Si", 0.2241, 0.0248, 0.9989], ["Si", 0.98, 0.7841, 0.9976], ["Si", 0.2689, 0.4853, 0.9991], ["Si", 0.4627, 0.2629, 0.9961], ["Si", 0.7697, 0.9885, 0.9947], ["Si", 0.4941, 0.7275, 0.9997], ["Si", 0.7198, 0.5414, 0.9976], ["Hf", 0.2334, 0.7394, 0.9285], ["Hf", 0.7491, 0.159, 0.8009], ["O", 0.2013, 0.6342, 0.8738], ["O", 0.9949, 0.2776, 0.5739], ["O", 0.7964, 0.5301, 0.9518], ["O", 0.7359, 0.0816, 0.5868], ["O", 0.5454, 0.9129, 0.8939], ["O", 0.6936, 0.3294, 0.5872], ["O", 0.3959, 0.7591, 0.96], ["O", 0.242, 0.2126, 0.6003], ["Hf", 0.1785, 0.3581, 0.7412], ["Hf", 0.8175, 0.2393, 0.9166], ["O", 0.8413, 0.8511, 0.685], ["Hf", 0.2419, 0.7488, 0.8134], ["O", 0.9244, 0.1965, 0.8264], ["O", 0.4448, 0.3996, 0.5963], ["Hf", 0.3872, 0.9941, 0.8913], ["O", 0.6808, 0.217, 0.8594], ["O", 0.5474, 0.4994, 0.5115], ["O", 0.129, 0.8071, 0.6809], ["O", 0.1473, 0.1836, 0.7736], ["Hf", 0.3334, 0.8278, 0.5529], ["O", 0.6056, 0.8906, 0.7566], ["N", 0.981, 0.0444, 0.6277], ["O", 0.4883, 0.1578, 0.5734], ["O", 0.8692, 0.5551, 0.8243], ["O", 0.9441, 0.8093, 0.6028], ["Hf", 0.8693, 0.9586, 0.572], ["O", 0.9481, 0.0863, 0.9069], ["O", 0.3351, 0.5875, 0.799], ["O", 0.1166, 0.6158, 0.4667], ["Hf", 0.5356, 0.0202, 0.718], ["O", 0.5354, 0.49, 0.7603], ["O", 0.3264, 0.7685, 0.7492], ["O", 0.6693, 0.7058, 0.6228], ["N", 0.2517, 0.9945, 0.9437], ["O", 0.6696, 0.3147, 0.9386], ["Hf", 0.0238, 0.2302, 0.6394], ["O", 0.1637, 0.9308, 0.7773], ["N", 0.8136, 0.7463, 0.8826], ["O", 0.082, 0.6973, 0.7978], ["Hf", 0.3822, 0.5971, 0.7263], ["O", 0.4731, 0.7034, 0.5722], ["O", 0.6234, 0.4687, 0.8687], ["O", 0.9605, 0.4518, 0.4981], ["O", 0.1919, 0.4873, 0.6137], ["Hf", 0.6515, 0.6709, 0.5504], ["O", 0.2102, 0.2025, 0.4972], ["O", 0.4161, 0.1672, 0.8617], ["Hf", 0.3637, 0.0689, 0.6208], ["O", 0.6034, 0.6327, 0.9834], ["O", 0.1265, 0.4074, 0.8285], ["N", 0.6174, 0.1065, 0.485], ["Hf", 0.6799, 0.2279, 0.6443], ["O", 0.0654, 0.7535, 0.9542], ["O", 0.3831, 0.4164, 0.6956], ["O", 0.3888, 0.3582, 0.4783], ["O", 0.1987, 0.5457, 0.7162], ["Zr", 0.8319, 0.9278, 0.894], ["Hf", 0.253, 0.913, 0.7185], ["Hf", 0.222, 0.4497, 0.8832], ["O", 0.6835, 0.6938, 0.4865], ["O", 0.4808, 0.1762, 0.6693], ["Hf", 0.1156, 0.9008, 0.6219], ["O", 0.1847, 0.0845, 0.8519], ["O", 0.8732, 0.8816, 0.9763], ["N", 0.1575, 0.2918, 0.6807], ["Hf", 0.5936, 0.0146, 0.5491], ["O", 0.9316, 0.28, 0.966], ["N", 0.8626, 0.2436, 0.6716], ["Hf", 0.8645, 0.0289, 0.6899], ["O", 0.9765, 0.5794, 0.6537], ["O", 0.8794, 0.3879, 0.8821], ["O", 0.7421, 0.0501, 0.9456], ["O", 0.3565, 0.2995, 0.7739], ["O", 0.5416, 0.6914, 0.7035], ["N", 0.986, 0.0214, 0.5211], ["O", 0.7872, 0.553, 0.5642], ["Hf", 0.5821, 0.881, 0.8288], ["Hf", 0.9202, 0.7387, 0.8218], ["O", 0.3701, 0.3799, 0.9862], ["O", 0.3508, 0.6547, 0.661], ["Hf", 0.8564, 0.3911, 0.5467], ["Hf", 0.037, 0.0536, 0.8031], ["Hf", 0.3186, 0.134, 0.8017], ["O", 0.2823, 0.8414, 0.8734], ["O", 0.2128, 0.752, 0.598], ["Hf", 0.8403, 0.6984, 0.6508], ["O", 0.8889, 0.0603, 0.7557], ["N", 0.586, 0.6957, 0.8151], ["Hf", 0.4932, 0.7564, 0.641], ["O", 0.2316, 0.5474, 0.9506], ["O", 0.2224, 0.0186, 0.6618], ["O", 0.2693, 0.7707, 0.4976], ["O", 0.7814, 0.5937, 0.7093], ["O", 0.7788, 0.3347, 0.7755], ["N", 0.2334, 0.9869, 0.5721], ["O", 0.4319, 0.9111, 0.6767], ["Hf", 0.9482, 0.3858, 0.8163], ["O", 0.4693, 0.1961, 0.9471], ["O", 0.9712, 0.9147, 0.8444], ["O", 0.1681, 0.3013, 0.9158], ["Hf", 0.5119, 0.3196, 0.7282], ["Hf", 0.2969, 0.3648, 0.6367], ["Zr", 0.1245, 0.1288, 0.915], ["Hf", 0.7785, 0.5529, 0.887], ["Hf", 0.1283, 0.1325, 0.548], ["O", 0.1102, 0.132, 0.9898], ["Hf", 0.4995, 0.535, 0.8235], ["O", 0.4721, 0.9256, 0.5953], ["O", 0.8643, 0.8588, 0.4718], ["O", 0.3636, 0.0547, 0.7418], ["Zr", 0.5388, 0.3334, 0.5503], ["O", 0.8199, 0.7854, 0.7731], ["O", 0.9968, 0.4, 0.7495], ["Hf", 0.6714, 0.7043, 0.7516], ["O", 0.3994, 0.4235, 0.8718], ["O", 0.7104, 0.8614, 0.5527], ["N", 0.6532, 0.3619, 0.6886], ["O", 0.7488, 0.302, 0.5039], ["Hf", 0.5358, 0.2934, 0.8933], ["O", 0.4646, 0.9336, 0.5044], ["O", 0.5908, 0.1624, 0.7612], ["O", 0.4177, 0.9635, 0.8208], ["Hf", 0.1555, 0.6241, 0.6549], ["O", 0.734, 0.9893, 0.837], ["O", 0.6883, 0.0558, 0.6791], ["Zr", 0.8232, 0.4057, 0.7141]]}, "structure_after_r2scan": {"lattice_angstrom": [[10.88, 0.0, 0.0], [0.0, 10.88, 0.0], [0.0, 0.0, 29.911]], "sites_fractional": [["Si", 0.97, 0.9735, 0.4647], ["Si", 0.2794, 0.267, 0.452], ["Si", 0.021, 0.5129, 0.4511], ["Si", 0.2206, 0.7198, 0.4507], ["Si", 0.5205, 0.0068, 0.4566], ["Si", 0.7176, 0.2193, 0.4592], ["Si", 0.4862, 0.4699, 0.4588], ["Si", 0.7687, 0.7649, 0.4481], ["Si", 0.1328, 0.3727, 0.4084], ["Si", 0.3793, 0.1169, 0.4105], ["Si", 0.1171, 0.8768, 0.4131], ["Si", 0.3786, 0.6182, 0.4126], ["Si", 0.622, 0.365, 0.4106], ["Si", 0.8746, 0.1225, 0.4162], ["Si", 0.6265, 0.8769, 0.407], ["Si", 0.8773, 0.6195, 0.4071], ["Si", 0.9988, 0.2464, 0.3662], ["Si", 0.2465, 0.997, 0.3655], ["Si", 0.9998, 0.7513, 0.3635], ["Si", 0.2539, 0.5003, 0.3633], ["Si", 0.4979, 0.2461, 0.3633], ["Si", 0.7532, 0.0048, 0.3641], ["Si", 0.4987, 0.7472, 0.3648], ["Si", 0.7467, 0.4948, 0.3644], ["Si", 0.125, 0.125, 0.3183], ["Si", 0.375, 0.375, 0.3183], ["Si", 0.125, 0.625, 0.3183], ["Si", 0.375, 0.875, 0.3183], ["Si", 0.625, 0.125, 0.3183], ["Si", 0.875, 0.375, 0.3183], ["Si", 0.625, 0.625, 0.3183], ["Si", 0.875, 0.875, 0.3183], ["Si", 0.0, 0.0, 0.2728], ["Si", 0.25, 0.25, 0.2728], ["Si", 0.0, 0.5, 0.2728], ["Si", 0.25, 0.75, 0.2728], ["Si", 0.5, 0.0, 0.2728], ["Si", 0.75, 0.25, 0.2728], ["Si", 0.5, 0.5, 0.2728], ["Si", 0.75, 0.75, 0.2728], ["Si", 0.125, 0.375, 0.2273], ["Si", 0.375, 0.125, 0.2273], ["Si", 0.125, 0.875, 0.2273], ["Si", 0.375, 0.625, 0.2273], ["Si", 0.625, 0.375, 0.2273], ["Si", 0.875, 0.125, 0.2273], ["Si", 0.625, 0.875, 0.2273], ["Si", 0.875, 0.625, 0.2273], ["Si", 0.0, 0.25, 0.1819], ["Si", 0.25, 0.0, 0.1819], ["Si", 0.0, 0.75, 0.1819], ["Si", 0.25, 0.5, 0.1819], ["Si", 0.5, 0.25, 0.1819], ["Si", 0.75, 0.0, 0.1819], ["Si", 0.5, 0.75, 0.1819], ["Si", 0.75, 0.5, 0.1819], ["Si", 0.125, 0.125, 0.1364], ["Si", 0.375, 0.375, 0.1364], ["Si", 0.125, 0.625, 0.1364], ["Si", 0.375, 0.875, 0.1364], ["Si", 0.625, 0.125, 0.1364], ["Si", 0.875, 0.375, 0.1364], ["Si", 0.625, 0.625, 0.1364], ["Si", 0.875, 0.875, 0.1364], ["Si", 0.0005, 0.999, 0.0928], ["Si", 0.2481, 0.2534, 0.0914], ["Si", 0.9962, 0.5067, 0.0893], ["Si", 0.2476, 0.7513, 0.0909], ["Si", 0.5009, 0.0008, 0.0886], ["Si", 0.7454, 0.2533, 0.0891], ["Si", 0.5051, 0.4932, 0.0905], ["Si", 0.7465, 0.758, 0.0889], ["Si", 0.1273, 0.3838, 0.0453], ["Si", 0.3715, 0.1278, 0.0454], ["Si", 0.1248, 0.8804, 0.0455], ["Si", 0.3747, 0.6216, 0.0494], ["Si", 0.6259, 0.3741, 0.0378], ["Si", 0.8718, 0.119, 0.0485], ["Si", 0.622, 0.8805, 0.0381], ["Si", 0.8742, 0.6378, 0.0426], ["Si", 0.0135, 0.234, 0.0093], ["Si", 0.2303, 0.0234, 0.9996], ["Si", 0.9863, 0.7831, 0.997], ["Si", 0.2755, 0.4862, 0.9999], ["Si", 0.4682, 0.2646, 0.9963], ["Si", 0.7771, 0.9887, 0.9944], ["Si", 0.5012, 0.7269, 0.0003], ["Si", 0.7251, 0.5408, 0.9977], ["Hf", 0.2436, 0.7465, 0.9289], ["Hf", 0.7647, 0.1627, 0.8008], ["O", 0.2275, 0.637, 0.874], ["O", 0.0068, 0.2801, 0.5725], ["O", 0.802, 0.5319, 0.9515], ["O", 0.7465, 0.0856, 0.5853], ["O", 0.5554, 0.9157, 0.8928], ["O", 0.7093, 0.3337, 0.5873], ["O", 0.4064, 0.7609, 0.9595], ["O", 0.2518, 0.2168, 0.599], ["Hf", 0.1947, 0.3608, 0.7404], ["Hf", 0.8293, 0.2408, 0.9161], ["O", 0.8624, 0.8566, 0.6856], ["Hf", 0.2625, 0.7486, 0.814], ["O", 0.9387, 0.2009, 0.827], ["O", 0.4622, 0.4009, 0.5965], ["Hf", 0.3972, 0.9981, 0.8913], ["O", 0.6947, 0.222, 0.8587], ["O", 0.5496, 0.4937, 0.5086], ["O", 0.1462, 0.8089, 0.6803], ["O", 0.1623, 0.1925, 0.7753], ["Hf", 0.3457, 0.8296, 0.5511], ["O", 0.6183, 0.8924, 0.7558], ["N", 0.9955, 0.0491, 0.6271], ["O", 0.5002, 0.1619, 0.5714], ["O", 0.8854, 0.5592, 0.8242], ["O", 0.9568, 0.8137, 0.6025], ["Hf", 0.8814, 0.9627, 0.5717], ["O", 0.9591, 0.088, 0.906], ["O", 0.3479, 0.5851, 0.7967], ["O", 0.1192, 0.618, 0.4669], ["Hf", 0.5519, 0.0236, 0.7168], ["O", 0.5537, 0.4926, 0.7596], ["O", 0.3416, 0.7709, 0.7489], ["O", 0.6869, 0.714, 0.6232], ["N", 0.2597, 0.9918, 0.9442], ["O", 0.6805, 0.3135, 0.9388], ["Hf", 0.0406, 0.2355, 0.6379], ["O", 0.1784, 0.9436, 0.775], ["N", 0.8274, 0.7485, 0.8818], ["O", 0.1009, 0.7072, 0.7986], ["Hf", 0.3981, 0.6, 0.7252], ["O", 0.4883, 0.7067, 0.5718], ["O", 0.6361, 0.472, 0.8681], ["O", 0.9654, 0.4485, 0.4955], ["O", 0.2068, 0.4883, 0.613], ["Hf", 0.6672, 0.6793, 0.5508], ["O", 0.212, 0.201, 0.4946], ["O", 0.4335, 0.1683, 0.8603], ["Hf", 0.375, 0.0728, 0.6185], ["O", 0.6071, 0.6296, 0.9834], ["O", 0.1383, 0.4129, 0.8325], ["N", 0.6233, 0.1074, 0.4831], ["Hf", 0.6959, 0.2308, 0.6436], ["O", 0.0719, 0.7542, 0.9533], ["O", 0.4003, 0.4195, 0.6946], ["O", 0.3867, 0.3584, 0.4748], ["O", 0.2149, 0.5484, 0.7145], ["Zr", 0.8422, 0.9298, 0.8936], ["Hf", 0.2701, 0.9157, 0.718], ["Hf", 0.2371, 0.4517, 0.8864], ["O", 0.6891, 0.6972, 0.4865], ["O", 0.499, 0.1792, 0.6682], ["Hf", 0.1298, 0.9028, 0.6216], ["O", 0.2006, 0.087, 0.8527], ["O", 0.8797, 0.8812, 0.9762], ["N", 0.1755, 0.292, 0.6804], ["Hf", 0.6041, 0.0181, 0.5478], ["O", 0.944, 0.2817, 0.965], ["N", 0.8797, 0.2476, 0.6709], ["Hf", 0.8825, 0.0345, 0.6902], ["O", 0.9921, 0.5832, 0.6525], ["O", 0.8913, 0.3917, 0.8822], ["O", 0.752, 0.0511, 0.945], ["O", 0.3739, 0.3028, 0.7732], ["O", 0.5573, 0.6931, 0.7023], ["N", 0.9947, 0.0227, 0.5199], ["O", 0.7981, 0.5548, 0.5622], ["Hf", 0.593, 0.8849, 0.8279], ["Hf", 0.9355, 0.7418, 0.8216], ["O", 0.378, 0.3835, 0.9856], ["O", 0.3664, 0.6582, 0.66], ["Hf", 0.8661, 0.3916, 0.5454], ["Hf", 0.0521, 0.0582, 0.8041], ["Hf", 0.333, 0.1369, 0.8008], ["O", 0.2934, 0.8464, 0.8733], ["O", 0.2264, 0.7544, 0.5973], ["Hf", 0.8568, 0.7034, 0.6517], ["O", 0.9062, 0.0647, 0.756], ["N", 0.5923, 0.6986, 0.8143], ["Hf", 0.5083, 0.7599, 0.6401], ["O", 0.2377, 0.5506, 0.9517], ["O", 0.2386, 0.0196, 0.6609], ["O", 0.274, 0.7737, 0.4969], ["O", 0.797, 0.598, 0.7092], ["O", 0.7955, 0.3389, 0.7755], ["N", 0.2466, 0.9893, 0.5712], ["O", 0.4494, 0.9133, 0.6761], ["Hf", 0.9639, 0.3898, 0.8169], ["O", 0.476, 0.1987, 0.9468], ["O", 0.9831, 0.9184, 0.8438], ["O", 0.1856, 0.3003, 0.9178], ["Hf", 0.5283, 0.3222, 0.7271], ["Hf", 0.3131, 0.3672, 0.6357], ["Zr", 0.1348, 0.1301, 0.9157], ["Hf", 0.7911, 0.5545, 0.8867], ["Hf", 0.1372, 0.1342, 0.5466], ["O", 0.1172, 0.1306, 0.9897], ["Hf", 0.5115, 0.5348, 0.8225], ["O", 0.4843, 0.9295, 0.5941], ["O", 0.8692, 0.8604, 0.4708], ["O", 0.3807, 0.0591, 0.7409], ["Zr", 0.5555, 0.337, 0.5492], ["O", 0.8309, 0.787, 0.774], ["O", 0.0147, 0.4039, 0.7501], ["Hf", 0.6829, 0.7058, 0.752], ["O", 0.412, 0.4249, 0.8719], ["O", 0.7244, 0.8657, 0.5521], ["N", 0.6715, 0.3642, 0.6882], ["O", 0.7518, 0.3036, 0.5039], ["Hf", 0.5483, 0.2953, 0.893], ["O", 0.4733, 0.9348, 0.5035], ["O", 0.6078, 0.1649, 0.7605], ["O", 0.4278, 0.9641, 0.82], ["Hf", 0.1715, 0.6269, 0.6537], ["O", 0.7452, 0.9936, 0.8361], ["O", 0.7069, 0.0582, 0.6785], ["Zr", 0.8402, 0.4097, 0.7143]]}, "definitions": "The barrier for holes is the channel's valence edge less the insulator's, and that for electrons is the insulator's conduction edge less the channel's. By our own rule, the glass's valence edge passes over one filled level for every 20 anions, which in oxides usually puts it 0.2 to 0.7 eV under the highest, and with nitrogen can put it further. Its conduction edge passes over up to as many empty levels that are spread over fewer than ten atoms.", "run_times": ["r²SCAN and HSE06 on the channel's crystal in our DFT code (8 atoms): 26 s on 16 vCPUs (Intel Xeon).", "melt, quench and vibrations of the glass with PET-MAD, 6 runs (99 atoms): 2,649 to 2,935 s each on 4 vCPUs (AMD EPYC).", "r²SCAN relaxation of the glass in our DFT code, 6 runs (99 atoms): 264 to 1,214 s each on 16 vCPUs (AMD EPYC, Intel Xeon).", "levels of the glass in our DFT code, once with HSE06 and twice with dielectric-dependent PBE0, 6 runs (99 atoms): 706 to 851 s each on 16 vCPUs (AMD EPYC, Intel Xeon).", "melt and quench of the insulator on the channel with PET-MAD, 10 runs (216 atoms): 578 to 5,066 s each on 16 vCPUs (AMD EPYC, Intel Xeon).", "r²SCAN relaxation of the stack in our DFT code, 10 runs (216 atoms): 151 to 537 s each on 16 vCPUs (AMD EPYC, Intel Xeon)."]}